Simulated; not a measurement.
{"formula": "LuBiO4", "space_group": "P2_1/c", "property": "relaxed structure and formation energy", "method": {"name": "r²SCAN", "program": "dft", "known_error": "On oxides and halides in our tests, it missed measured formation enthalpies by 0.07 eV per atom and volumes by 1% on average. Its competing phases and elements may have used any of our builds. Put on one zero, their energies agreed within 0.13 meV per atom in nine of ten, but about one magnetic run in fifty ended in another state."}, "notes": ["A learned potential took the relaxation's first steps, and DFT finished it. No distortion of lower symmetry was looked for, except any that an order of spins or orbitals brings, so the crystal may be unstable against one.", "The values with spin–orbit coupling rest on a further run, with no atom moved. All the others leave it out. In our tests on four compounds of Pb, formation energies lay 0.12 eV per atom below measured enthalpies on average without the coupling, and 0.03 below with it.", "The hull is built from a list of measured and predicted phases of these elements, in the same method. Most of those were relaxed by a learned potential and then loosely by DFT, which in a few left the potential's cell as it was.", "Without spin–orbit coupling, which lowers free atoms of Tl, Pb, Bi and Po, the cohesive energy is too high.", "A label such as O1 counts that element's sites, in the structure's order.", "The formation energy is relative to hcp Lu (ferromagnetic in r²SCAN, unlike the real metal; the moments lower that metal by about 25 meV per Lu atom), rhombohedral Bi and O₂ molecules.", "The gap in r²SCAN is typically 20 to 30% too narrow, by our tests."], "caution": "Some of these results are doubtful; see the notes after them.", "structure": {"cell": {"a": 7.676, "b": 5.371, "c": 7.655, "beta": 96.28}, "sites": [["Lu", "4e", 0.1364, 0.2327, 0.3794], ["Bi", "4e", 0.338, 0.7309, 0.1768], ["O", "4e", 0.1036, 0.5154, 0.1702], ["O", "4e", 0.1672, 0.0179, 0.108], ["O", "4e", 0.3272, 0.5855, 0.9235], ["O", "4e", 0.4165, 0.0971, 0.8222]], "relaxed_in": "r²SCAN", "before_relaxation": {"source": "a guess, made by putting other elements into another crystal's structure, and relaxing or resizing it with learned potentials", "space_group": "P2_1/c", "cell": {"a": 7.675, "b": 5.374, "c": 7.665, "beta": 96.96}, "sites": [["Lu", "4e", 0.1391, 0.235, 0.3767], ["Bi", "4e", 0.3369, 0.7339, 0.1771], ["O", "4e", 0.1029, 0.5219, 0.1711], ["O", "4e", 0.1699, 0.025, 0.1078], ["O", "4e", 0.3262, 0.5871, 0.9247], ["O", "4e", 0.418, 0.0946, 0.821]]}}, "values": {"formation_energy_eV_per_atom": -2.176, "energy_above_hull_meV_per_atom": 0, "cohesive_energy_eV_per_atom": 5.17, "band_gap_eV": 1.16, "gap_is_direct": false, "least_direct_gap_eV": 1.19, "density_g_per_cm3": 9.48, "volume_Å3_per_atom": 13.07, "magnetic_order": "none", "formation_energy_with_spin_orbit_eV_per_atom": -2.095, "band_gap_with_spin_orbit_eV": 1.12, "least_direct_gap_with_spin_orbit_eV": 1.15, "dimensions_of_bonding": 3, "is_polar": false, "nearest_neighbours_Å": {"Bi–O": 2.05, "Lu–O": 2.18}, "neighbours": {"Lu": "8 O at 2.18 to 2.80 Å", "Bi": "6 O at 2.05 to 2.14 Å [BiO₆ octahedron, angles 76 to 103°]", "O1": "1 Bi at 2.14 Å and 3 Lu (1 at 2.18, 1 at 2.20 and 1 at 2.63 Å)", "O2": "1 Bi at 2.05 Å and 3 Lu (1 at 2.20, 1 at 2.41 and 1 at 2.80 Å)", "O3": "2 Bi at 2.08 and 2.14 Å and 1 Lu at 2.25 Å", "O4": "2 Bi at 2.10 and 2.14 Å (125° apart) and 1 Lu at 2.42 Å"}, "shortest_distances_of_other_pairs_Å": {"Lu–Bi": 3.53, "Bi–Bi": 3.75, "Lu–Lu": 3.82}, "lowest_mixture_of_other_formulas": [{"formula": "BiO2", "space_group": "C2/c", "share_of_atoms": 0.5, "formation_energy_eV_per_atom": -1.1, "structure_is_from": "the Materials Project"}, {"formula": "Lu2O3", "space_group": "Ia-3", "share_of_atoms": 0.417, "formation_energy_eV_per_atom": -3.86, "structure_is_from": "the Materials Project"}, {"formula": "O2", "space_group": "C2/m", "share_of_atoms": 0.083, "formation_energy_eV_per_atom": -0.028, "structure_is_from": "the Materials Project"}], "energy_above_that_mixture_meV_per_atom": -15}, "notes_on_the_results": {"notes": ["In a separate calculation of its elastic constants at 0 K, a strain lowered the structure's energy, so it came out mechanically unstable. These values are for it undistorted.", "Through its 8 O, Lu shares edges with 6 Lu and 4 Bi, and corners with 2 Bi. Through its 6 O, Bi shares edges with 4 Lu, and corners with 2 Lu and 4 Bi (Bi–O–Bi 125 to 130°).", "Another structure of this formula, one built by analogy with a form of LuNbO₄, in space group P2/c, lies 4 meV per atom below the crystal, which counts as a tie, and its volume is about 4% smaller.", "The relaxed crystal is itself among the listed phases, one built by analogy with a form of PrBiO₄.", "No moments survive from a start with parallel spins.", "The band gap is indirect, from a point near k = (0.34, 0, 0.22) to Γ. The least direct gap lies at Γ. Here k is in the reciprocal axes of the conventional cell."]}, "run_times": {"relaxation_and_ground_state": ["The learned potential PET-MAD, first guess at the structure, which DFT may not use (24 atoms): 19 s on 4 vCPUs (AMD EPYC).", "r²SCAN single point, 2 runs (24 atoms): 16 s (24 k-points) and 34 s (32 k-points, spin-polarised) on 4 vCPUs (AMD EPYC).", "r²SCAN single point (24 atoms, 120 k-points): 21 s on 16 vCPUs (AMD EPYC).", "r²SCAN relaxation (24 atoms, 32 k-points, 5 steps): 12 s on 16 vCPUs (AMD EPYC).", "r²SCAN single point with band energies, 2 runs (24 atoms, 32 k-points): 10 s (bands at 21 k-points) and 16 s (bands at 75 k-points) on 16 vCPUs (AMD EPYC).", "r²SCAN single point with band energies (24 atoms, 32 k-points, bands at 10 k-points): 25 s on 4 vCPUs (AMD EPYC).", "r²SCAN+SOC single point with band energies (24 atoms, 24 k-points, bands at 13 k-points): 25 s on 16 vCPUs (AMD EPYC).", "Together these used 29 vCPU-minutes."]}}